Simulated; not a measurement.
{"material": "amorphous Hf₀.₇Ga₀.₃O₁.₈₅ on SiGe₃", "family": "amorphous insulators on silicon, germanium and other cubic channels", "design": {"channel": "SiGe3", "host": "Hf", "guest": "Ga", "share": 0.3, "nitrogen": 0}, "what": "one cell of amorphous Hf₀.₇Ga₀.₃O₁.₈₅", "formula": "Ga12Hf28O74", "method": "Quenched from the melt with the learned potential PET-MAD, which also gave the vibrations, and relaxed with its cell in r²SCAN (our DFT code). The gap with vibrations is from one snapshot, so its difference from the gap at rest is noisy. A gap is at Γ. It passes over one filled level for every 20 anions, and up to as many empty ones that are spread over fewer than ten atoms. The optical permittivity is from r²SCAN in VASP.", "check_against_measurements": {"summary": "This method failed its check, against internal photoemission from one group on 12 channels and photoemission from seven groups on silicon. Between channels, a change in the insulator's conduction edge over the channel's valence edge was 0.68 eV off (root mean square), where 0.5 was allowed and predicting no change gives 0.70. A change of insulator was 0.69 eV off for electrons, against 0.64, and 0.87 for holes, against 0.92. Without silica, both were about twice as far off as predicting no change. Against internal photoemission, the conduction edges of insulators other than silica lay 0.5 eV too low on silicon, on average, and 0.5 eV too high on germanium. Barriers for holes were 0.7 eV too high on average, and Al₂O₃'s and HfO₂'s on silicon 0.9 to 2.3 eV too high. Nine of the alloy channels weren't compared, SiGe among them. The channel's gap, which the barrier for electrons subtracts, is unchecked, as are the density, the permittivity and the bonds.", "properties": {}}, "caveats": ["By our own rule, a cell is partly crystallised if its cations' strongest Bragg peak is over half a perfect crystal's. Glassy ones have 0.15 to 0.4 of it, and some lie between.", "The hybrid's gaps of these glasses can miss those of real films by about 2 eV either way. Silica's is 9.9 eV against a measured 8.9 (Afanas'ev and Stesmans, 2000)."], "quench_ps": 14.7, "partly_crystallised": false, "density_g_cm3": 7.878, "optical_permittivity_zz": 3.953, "gap_ev": {"r2scan": 4.337, "hse06": 5.438, "dielectric_dependent_pbe0": 6.215, "dielectric_dependent_pbe0_with_vibrations": 5.965}, "cations": {"Ga": {"anions_around": 4.5, "median_bond_angstrom": 1.881}, "Hf": {"anions_around": 6.321, "median_bond_angstrom": 2.109}}, "largest_force_left_ev_angstrom": 0.024, "structure_from_learned_potential": {"lattice_angstrom": [[11.393, 0.0, 0.0], [0.0, 11.393, 0.0], [0.0, 0.0, 11.393]], "sites_fractional": [["O", 0.2177, 0.6281, 0.7235], ["O", 0.1798, 0.5599, 0.4175], ["O", 0.9836, 0.557, 0.2394], ["O", 0.6157, 0.1465, 0.4146], ["Hf", 0.4456, 0.1019, 0.4601], ["Hf", 0.112, 0.1428, 0.4728], ["Ga", 0.9982, 0.1588, 0.2143], ["Hf", 0.8634, 0.3565, 0.5605], ["O", 0.2349, 0.8002, 0.5062], ["O", 0.1308, 0.1196, 0.6496], ["O", 0.4187, 0.1007, 0.8977], ["Hf", 0.8652, 0.425, 0.2845], ["O", 0.2114, 0.2405, 0.3488], ["O", 0.0555, 0.8095, 0.2262], ["O", 0.0483, 0.8828, 0.9796], ["Hf", 0.6238, 0.8875, 0.0356], ["Ga", 0.9424, 0.7096, 0.2891], ["O", 0.4033, 0.0806, 0.2751], ["O", 0.5929, 0.679, 0.3458], ["Ga", 0.7036, 0.8137, 0.3369], ["O", 0.8348, 0.332, 0.1358], ["Hf", 0.7792, 0.6441, 0.9409], ["O", 0.5069, 0.9973, 0.6082], ["Hf", 0.5057, 0.1617, 0.0542], ["O", 0.1932, 0.9983, 0.8316], ["O", 0.3238, 0.8552, 0.707], ["Hf", 0.2537, 0.1455, 0.206], ["O", 0.7636, 0.7357, 0.4878], ["O", 0.4723, 0.9162, 0.4043], ["O", 0.0013, 0.3067, 0.2837], ["O", 0.618, 0.2327, 0.1823], ["O", 0.1257, 0.2142, 0.0961], ["O", 0.6499, 0.0976, 0.7829], ["Hf", 0.1308, 0.2857, 0.714], ["O", 0.1465, 0.4317, 0.8071], ["O", 0.369, 0.2555, 0.124], ["O", 0.4613, 0.2185, 0.6028], ["O", 0.2893, 0.4258, 0.9779], ["O", 0.2211, 0.0142, 0.0672], ["Hf", 0.6768, 0.4491, 0.7481], ["Hf", 0.2605, 0.6213, 0.5507], ["Hf", 0.7867, 0.1078, 0.4349], ["O", 0.4882, 0.4912, 0.1724], ["Hf", 0.1366, 0.876, 0.3747], ["O", 0.4279, 0.6623, 0.5238], ["O", 0.3129, 0.2837, 0.7715], ["O", 0.8191, 0.2403, 0.9322], ["O", 0.7703, 0.5448, 0.0828], ["Hf", 0.6197, 0.6299, 0.5146], ["O", 0.4038, 0.6253, 0.8465], ["Hf", 0.171, 0.9486, 0.66], ["Hf", 0.0729, 0.0672, 0.9615], ["Hf", 0.929, 0.8479, 0.8477], ["O", 0.4551, 0.966, 0.0722], ["O", 0.0939, 0.2197, 0.8769], ["O", 0.6621, 0.0589, 0.0299], ["O", 0.7486, 0.5112, 0.602], ["Hf", 0.4237, 0.8425, 0.5534], ["Ga", 0.3265, 0.9773, 0.9362], ["O", 0.5549, 0.2741, 0.9357], ["Hf", 0.4833, 0.2181, 0.7818], ["Hf", 0.8848, 0.859, 0.5522], ["O", 0.7272, 0.2933, 0.6769], ["Ga", 0.8673, 0.3926, 0.9892], ["O", 0.2101, 0.4432, 0.2079], ["O", 0.7974, 0.9339, 0.4012], ["O", 0.5779, 0.7802, 0.6205], ["Hf", 0.1743, 0.8221, 0.0927], ["O", 0.9953, 0.7655, 0.4329], ["O", 0.1294, 0.3187, 0.5353], ["O", 0.3019, 0.8173, 0.9534], ["Hf", 0.6449, 0.936, 0.7054], ["Ga", 0.2868, 0.7377, 0.8162], ["O", 0.6946, 0.4691, 0.289], ["O", 0.5605, 0.8648, 0.8583], ["Ga", 0.3527, 0.4213, 0.1276], ["O", 0.1727, 0.6555, 0.0628], ["O", 0.7989, 0.8372, 0.714], ["O", 0.4339, 0.2856, 0.396], ["O", 0.8054, 0.4708, 0.8659], ["Hf", 0.6273, 0.5962, 0.187], ["Ga", 0.4389, 0.3692, 0.5441], ["Hf", 0.7782, 0.1676, 0.101], ["Ga", 0.5351, 0.7047, 0.8734], ["Ga", 0.1463, 0.3417, 0.9696], ["Hf", 0.126, 0.4023, 0.3744], ["O", 0.9361, 0.1895, 0.4911], ["O", 0.5601, 0.4552, 0.4813], ["O", 0.7932, 0.7226, 0.2354], ["O", 0.9344, 0.679, 0.8847], ["Ga", 0.4371, 0.9211, 0.2416], ["O", 0.5042, 0.4085, 0.7497], ["O", 0.2716, 0.0312, 0.4971], ["Hf", 0.8201, 0.1622, 0.7732], ["O", 0.279, 0.8588, 0.2452], ["O", 0.0449, 0.969, 0.5026], ["O", 0.0276, 0.8493, 0.6927], ["O", 0.7674, 0.3089, 0.4137], ["O", 0.9383, 0.0874, 0.0786], ["Ga", 0.1001, 0.5342, 0.1252], ["O", 0.9528, 0.4536, 0.4442], ["O", 0.655, 0.6215, 0.8099], ["O", 0.9292, 0.0364, 0.8401], ["O", 0.79, 0.03, 0.6073], ["Hf", 0.3197, 0.4664, 0.7946], ["O", 0.595, 0.6994, 0.0313], ["O", 0.023, 0.4351, 0.0206], ["Hf", 0.598, 0.3202, 0.3409], ["O", 0.6033, 0.875, 0.2145], ["O", 0.3215, 0.459, 0.6069], ["O", 0.1045, 0.0544, 0.2963], ["O", 0.8388, 0.1271, 0.2655], ["O", 0.7793, 0.8312, 0.9627], ["O", 0.9458, 0.2869, 0.7034]]}, "structure_after_r2scan": {"lattice_angstrom": [[11.274, 0.027, 0.022], [0.027, 11.512, -0.071], [0.022, -0.071, 11.399]], "sites_fractional": [["O", 0.2137, 0.6302, 0.7239], ["O", 0.1827, 0.5561, 0.421], ["O", 0.984, 0.5555, 0.2444], ["O", 0.6161, 0.1465, 0.4134], ["Hf", 0.4455, 0.1027, 0.4605], ["Hf", 0.11, 0.1422, 0.474], ["Ga", 0.9979, 0.1595, 0.2149], ["Hf", 0.8647, 0.3533, 0.5626], ["O", 0.2369, 0.7996, 0.503], ["O", 0.1315, 0.1189, 0.6499], ["O", 0.4171, 0.1013, 0.8953], ["Hf", 0.8664, 0.4238, 0.2912], ["O", 0.2137, 0.2387, 0.3527], ["O", 0.0531, 0.8122, 0.2257], ["O", 0.048, 0.884, 0.9791], ["Hf", 0.6257, 0.8878, 0.0337], ["Ga", 0.9434, 0.709, 0.2898], ["O", 0.4045, 0.0804, 0.274], ["O", 0.5922, 0.678, 0.3449], ["Ga", 0.7028, 0.8113, 0.3348], ["O", 0.8382, 0.3315, 0.1416], ["Hf", 0.7804, 0.6445, 0.9352], ["O", 0.5038, 0.9985, 0.6078], ["Hf", 0.5057, 0.1595, 0.0532], ["O", 0.1935, 0.9967, 0.8311], ["O", 0.3243, 0.854, 0.7048], ["Hf", 0.2539, 0.1473, 0.207], ["O", 0.7661, 0.734, 0.485], ["O", 0.4752, 0.918, 0.4019], ["O", 0.0023, 0.3042, 0.2901], ["O", 0.6173, 0.2331, 0.1819], ["O", 0.125, 0.2155, 0.0978], ["O", 0.6509, 0.0984, 0.7821], ["Hf", 0.133, 0.2842, 0.7159], ["O", 0.1441, 0.4318, 0.8064], ["O", 0.3699, 0.2557, 0.1257], ["O", 0.4623, 0.2206, 0.6024], ["O", 0.287, 0.4242, 0.9786], ["O", 0.2209, 0.0154, 0.0675], ["Hf", 0.676, 0.4511, 0.7461], ["Hf", 0.261, 0.6228, 0.5526], ["Hf", 0.7857, 0.1019, 0.4332], ["O", 0.4866, 0.496, 0.1666], ["Hf", 0.1369, 0.8766, 0.3738], ["O", 0.43, 0.663, 0.5269], ["O", 0.3131, 0.2849, 0.772], ["O", 0.8184, 0.2453, 0.9361], ["O", 0.7719, 0.5419, 0.0758], ["Hf", 0.6207, 0.6305, 0.5133], ["O", 0.4025, 0.6264, 0.8453], ["Hf", 0.1711, 0.9496, 0.6589], ["Hf", 0.0731, 0.0681, 0.9614], ["Hf", 0.9296, 0.8485, 0.8465], ["O", 0.4551, 0.9677, 0.0693], ["O", 0.094, 0.219, 0.8781], ["O", 0.6649, 0.0576, 0.0309], ["O", 0.749, 0.5096, 0.5997], ["Hf", 0.4242, 0.8439, 0.5494], ["Ga", 0.3281, 0.9768, 0.9366], ["O", 0.5549, 0.2719, 0.9379], ["Hf", 0.4845, 0.2187, 0.7827], ["Hf", 0.8848, 0.8577, 0.5522], ["O", 0.7262, 0.294, 0.6797], ["Ga", 0.8596, 0.4018, 0.9974], ["O", 0.2099, 0.4411, 0.21], ["O", 0.7997, 0.9306, 0.3946], ["O", 0.5806, 0.785, 0.6157], ["Hf", 0.173, 0.8222, 0.0917], ["O", 0.9987, 0.7652, 0.4326], ["O", 0.1268, 0.3161, 0.5383], ["O", 0.3016, 0.818, 0.952], ["Hf", 0.6443, 0.9376, 0.7041], ["Ga", 0.2854, 0.7396, 0.8139], ["O", 0.6936, 0.468, 0.2861], ["O", 0.5599, 0.8645, 0.8585], ["Ga", 0.353, 0.4197, 0.1269], ["O", 0.1706, 0.6563, 0.0676], ["O", 0.7985, 0.8378, 0.7146], ["O", 0.4342, 0.2854, 0.3962], ["O", 0.8045, 0.4698, 0.8639], ["Hf", 0.6285, 0.5953, 0.1851], ["Ga", 0.4384, 0.3695, 0.5441], ["Hf", 0.778, 0.1704, 0.102], ["Ga", 0.5345, 0.7059, 0.8736], ["Ga", 0.1423, 0.3418, 0.9708], ["Hf", 0.1289, 0.4001, 0.3784], ["O", 0.9322, 0.186, 0.4941], ["O", 0.5584, 0.4566, 0.4805], ["O", 0.7928, 0.7172, 0.2337], ["O", 0.9359, 0.6802, 0.8777], ["Ga", 0.4378, 0.9221, 0.2398], ["O", 0.5034, 0.4084, 0.7555], ["O", 0.2712, 0.0294, 0.4959], ["Hf", 0.8213, 0.1669, 0.7798], ["O", 0.2795, 0.8602, 0.2431], ["O", 0.0437, 0.9691, 0.5017], ["O", 0.0281, 0.8504, 0.6903], ["O", 0.7677, 0.3102, 0.4155], ["O", 0.9382, 0.0871, 0.0788], ["Ga", 0.1009, 0.5338, 0.1284], ["O", 0.9545, 0.4523, 0.4492], ["O", 0.655, 0.6241, 0.8045], ["O", 0.9279, 0.0372, 0.8399], ["O", 0.7856, 0.0213, 0.6009], ["Hf", 0.3182, 0.4681, 0.7966], ["O", 0.5979, 0.6993, 0.0294], ["O", 0.0208, 0.4372, 0.0234], ["Hf", 0.5993, 0.3198, 0.3415], ["O", 0.603, 0.8717, 0.2113], ["O", 0.3213, 0.4609, 0.6091], ["O", 0.1042, 0.0561, 0.297], ["O", 0.8378, 0.1281, 0.2658], ["O", 0.7811, 0.8305, 0.9611], ["O", 0.9457, 0.2832, 0.7056]]}, "run_times": ["r²SCAN and HSE06 on the channel's crystal in our DFT code (8 atoms): 227 s on 16 vCPUs (AMD EPYC).", "melt, quench and vibrations of the glass with PET-MAD, 6 runs (114 atoms): 1,248 to 3,515 s each on 4 vCPUs (AMD EPYC, Intel Xeon).", "r²SCAN relaxation of the glass in our DFT code, 6 runs (114 atoms): 141 to 385 s each on 16 vCPUs (AMD EPYC).", "levels of the glass in our DFT code, once with HSE06 and twice with dielectric-dependent PBE0, 6 runs (114 atoms): 635 to 1,113 s each on 16 vCPUs (AMD EPYC, Intel Xeon).", "melt and quench of the insulator on the channel with PET-MAD, 10 runs (235 atoms): 595 to 1,484 s each on 16 vCPUs (AMD EPYC, Intel Xeon).", "r²SCAN relaxation of the stack in our DFT code, 10 runs (235 atoms): 213 to 1,477 s each on 16 vCPUs (AMD EPYC, Intel Xeon)."]}